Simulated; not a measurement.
{"formula": "C19H12BrN", "space_group": "P-1", "property": "orbital make-up of the electronic states", "method": {"name": "r²SCAN+rVV10, with Löwdin's projections of the states", "program": "our DFT code", "known_error": "In our tests on 61 crystals, our DFT code and VASP agreed within 0.05 eV on a centre and 1 point on a share nine times in ten, but another choice of orbitals often changes a share by 10 to 60% of itself, and typically moves a centre by 0.1 eV, or by 0.3 for an early metal's d and 0.7 for a metal's p."}, "notes": ["Our DFT code projects the states on free atoms' orbitals, made orthogonal by Löwdin's method, and our own script averages over energy, so counts and shares are approximate.", "A shell's centre is the mean energy of the middle 80% of its filled states, over all its element's atoms, and its marks are the means around their 10% and 90% points. Its count includes its share of the bonds, so a formally empty shell has one too.", "Energies are from the valence-band top, and states are counted down to −12 eV. A shell may have gaps between its marks, so its centre is a mean and needn't be a level. Weight in a distant band can pull a mark far out, and the centre too.", "The shares of the highest filled and the lowest empty state are means over any states that are degenerate with them. Those within 0.3 eV can differ, since a flatter band nearby can outweigh that state.", "The rest of the states lies in shells that aren't named, such as most elements' outer s, or in no orbital, as between the atoms.", "These states are calculated without spin–orbit coupling, which would split Br 4p.", "The remaining notes are on the crystal's structure and ground state.", "In a crystal of molecules, the gap in r²SCAN+rVV10 was typically 35 to 45% narrower than by G₀W₀ in our tests."], "caution": "Some of these results are doubtful; see the notes after them.", "structure": {"cell": {"a": 3.89, "b": 11.519, "c": 15.213, "alpha": 105.97, "beta": 94.25, "gamma": 90.3}, "sites": [["C", "2i", 0.0089, 0.1736, 0.3664], ["C", "2i", 0.0185, 0.355, 0.3106], ["C", "2i", 0.0649, 0.7028, 0.6217], ["C", "2i", 0.0705, 0.881, 0.5653], ["C", "2i", 0.1643, 0.108, 0.2845], ["C", "2i", 0.1654, 0.2935, 0.2337], ["C", "2i", 0.2189, 0.6386, 0.5425], ["C", "2i", 0.2182, 0.8159, 0.4878], ["C", "2i", 0.2405, 0.169, 0.2187], ["C", "2i", 0.2877, 0.3403, 0.7339], ["C", "2i", 0.2935, 0.6938, 0.4764], ["C", "2i", 0.3491, 0.7029, 0.116], ["C", "2i", 0.3689, 0.9291, 0.1974], ["C", "2i", 0.3745, 0.2237, 0.7334], ["C", "2i", 0.3958, 0.1028, 0.1406], ["C", "2i", 0.391, 0.4364, 0.8093], ["C", "2i", 0.4223, 0.5851, 0.1156], ["C", "2i", 0.4443, 0.8013, 0.1911], ["C", "2i", 0.4584, 0.9825, 0.129], ["H", "2i", 0.0124, 0.9753, 0.5751], ["H", "2i", 0.0369, 0.5499, 0.6773], ["H", "2i", 0.1348, 0.3551, 0.6756], ["H", "2i", 0.2308, 0.3383, 0.1828], ["H", "2i", 0.2773, 0.5445, 0.5348], ["H", "2i", 0.2794, 0.8587, 0.4354], ["H", "2i", 0.2929, 0.1479, 0.6755], ["H", "2i", 0.3335, 0.5107, 0.0574], ["H", "2i", 0.3245, 0.5281, 0.8109], ["H", "2i", 0.4144, 0.6436, 0.4159], ["H", "2i", 0.4135, 0.0698, 0.9292], ["H", "2i", 0.4706, 0.1482, 0.0909], ["N", "2i", 0.2322, 0.9905, 0.2732], ["Br", "2i", 0.1053, 0.7234, 0.0076]], "relaxed_in": "r²SCAN+rVV10", "starting_structure": "a measured one from the Crystallography Open Database"}, "values": {"filled_shells": {"C 2p": {"electrons_per_atom": 2.8, "centre_eV": -4.93, "lower_mark_eV": -9.7, "upper_mark_eV": -1.1}, "H 1s": {"electrons_per_atom": 0.7, "centre_eV": -6.0, "lower_mark_eV": -10.0, "upper_mark_eV": -3.3}, "N 2p": {"electrons_per_atom": 3.6, "centre_eV": -3.45, "lower_mark_eV": -9.3, "upper_mark_eV": -0.8}, "Br 4p": {"electrons_per_atom": 5.0, "centre_eV": -2.8, "lower_mark_eV": -5.9, "upper_mark_eV": -1.2}}, "shares_within_0.3_eV_of_the_valence_band_top_percent": {"C 2p": 96, "Br 4p": 2, "N 2p": 1, "the rest": 1}, "shares_within_0.3_eV_of_the_conduction_band_bottom_percent": {"C 2p": 82, "N 2p": 12, "Br 4p": 1, "the rest": 4}, "shares_of_the_highest_filled_state_percent": {"C 2p": 97, "N 2p": 2, "Br 4p": 1, "the rest": 1}, "shares_of_the_lowest_empty_state_percent": {"C 2p": 88, "N 2p": 7, "Br 4p": 1, "the rest": 4}}, "ground_state": {"method": "r²SCAN+rVV10", "program": "our DFT code", "energy_above_hull_meV_per_atom": 218, "magnetic_order": "none"}, "notes_on_the_results": {"notes": ["What a shell has below the lowest energy that is counted, as in the 2s bands of N, O and F, is left out, so its count can be short. That limit may run through a band here, so the marks and centres of H 1s may depend on it."]}, "run_times": {"this_property": ["Our DFT code, r²SCAN+rVV10 single point with density of states (66 atoms, 63 k-points, 280-point k-mesh for the density of states): 5.1 min on 16 vCPUs (Intel Xeon)."]}}